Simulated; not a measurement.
{"formula": "Au2SbAs", "space_group": "R-3m", "property": "Mössbauer parameters", "of": {"nucleus": "197Au"}, "method": {"name": "r²SCAN", "program": "dft", "known_error": "Those of linear gold(I) were 11 to 38% too small, and those of square-planar gold(III) up to 1.9 mm/s off, most of all where the measured one is near zero."}, "notes": ["Spin–orbit coupling is left out, which can move the gradients at and beside Au and Sb. In our tests it moved some heavy elements' by next to nothing, and Bi's in Bi₂Se₃ by over half.", "The line was fitted to shifts from −1.47 to +2.45 mm/s, so one outside that range may be further off."], "values": {"sites": {"Au": {"isomer_shift_mm_per_s": null, "quadrupole_splitting_mm_per_s": 0.17, "Vzz_1e21_V_per_m2": 1.63, "asymmetry": 0.09, "Vzz_axis": "along c"}}}, "structure": {"cell": {"a": 3.946, "c": 18.901}, "sites": [["Au", "6c", 0, 0, 0.2434], ["Sb", "3a", 0, 0, 0], ["As", "3b", 0, 0, 0.5]], "relaxed_in": "r²SCAN", "starting_structure": "a calculated one from the Alexandria database"}, "ground_state": {"method": "r²SCAN", "program": "dft", "energy_above_hull_meV_per_atom": 113, "magnetic_order": "none"}, "notes_on_the_results": {"notes": ["The parameters are for atoms at rest. Velocities are for the γ ray of 77.3 keV. The splitting has the sign of eQVzz, for the ground level's tabulated quadrupole moment Q of +547 mb (Stone, IAEA, INDC(NDS)-0833, 2021).", "At Au the isomer shift comes out as +3.21 mm/s.", "At Au, a coarser mesh of k-points changes the quadrupole splitting by 0.02 mm/s.", "By Löwdin's projections in the DFT code, Au's d orbitals hold 9.58 electrons, and dxy + dx²−y² − (dxz + dyz)/2 − dz² is 0.00, with z along the axis of Vzz. These counts move charge from anions to cations, so they compare only between sites with like neighbours, and to about 0.03 electron. A positive imbalance makes Vzz more positive, but uneven p orbitals, which aren't counted, often outweigh it.", "The isomer shift is against a source in Pt, from the density at the nucleus by a straight line that is fitted to the measured shifts of 12 sites. It misses those by nearly a fifth of their range, so the shift isn't given as a value.", "The remaining notes are on the crystal's structure and ground state.", "The crystal's relaxation began in space group C2/m with 4 atoms in the primitive cell, and ended within 0.03 Å of the higher symmetry of space group R-3m."]}, "run_times": {"this_property": ["r²SCAN single point with electric field gradients (4 atoms, 11,760 k-points): 96 s on 16 vCPUs (Intel Xeon).", "r²SCAN single point with electric field gradients on a coarser k-mesh as a check (4 atoms, 4,851 k-points): 95 s on 4 vCPUs (Intel Xeon).", "r²SCAN single point (4 atoms, 2,601 k-points): 15 s on 16 vCPUs (AMD EPYC).", "Together these used 36 vCPU-minutes."]}}